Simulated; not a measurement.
{"formula": "Ba2MgPd4In3", "space_group": "P-4m2", "property": "orbital make-up of the electronic states", "method": {"name": "r²SCAN, with Löwdin's projections of the states", "program": "our DFT code", "known_error": "In our tests on 61 crystals, our DFT code and VASP agreed within 0.05 eV on a centre and 1 point on a share nine times in ten, but another choice of orbitals often changes a share by 10 to 60% of itself, and typically moves a centre by 0.1 eV, or by 0.3 for an early metal's d and 0.7 for a metal's p."}, "notes": ["Our DFT code projects the states on free atoms' orbitals, made orthogonal by Löwdin's method, and our own script averages over energy, so counts and shares are approximate.", "A shell's centre is the mean energy of the middle 80% of its filled states, over all its element's atoms, and its marks are the means around their 10% and 90% points. Its count includes its share of the bonds, so a formally empty shell has one too.", "Energies are from the Fermi level, and states are counted down to −12 eV, or −17 for Ba 5p, In 5s and In 5p. A shell may have gaps between its marks, so its centre is a mean and needn't be a level. Weight in a distant band can pull a mark far out, and the centre too.", "Densities of states are of both spins, and are converged to about 5%, except beside narrow peaks and in dips. Those at the Fermi level are averaged over about 0.1 eV, so beside a steep edge they take in its tail.", "The rest of the states lies in shells that aren't named, such as most elements' outer s, or in no orbital, as between the atoms. Most metals' empty p shells aren't projected on, so their neighbours' counts and shares take in part of that weight.", "The empty d shell of Ba is projected on for the shares, and not for the counts.", "The d shell of Ba is wide enough to take in part of the neighbours' states, so its weight at the Fermi level can be too high.", "These states are calculated without spin–orbit coupling, which would split Ba 5p and In 5p."], "values": {"filled_shells": {"Ba 5p": {"electrons_per_atom": 6.0, "centre_eV": -13.72, "lower_mark_eV": -13.8, "upper_mark_eV": -13.3}, "Pd 4d": {"electrons_per_atom": 9.5, "centre_eV": -2.92, "lower_mark_eV": -3.8, "upper_mark_eV": -2.2}, "In 5s": {"electrons_per_atom": 1.4, "centre_eV": -5.57, "lower_mark_eV": -6.9, "upper_mark_eV": -1.4}, "In 5p": {"electrons_per_atom": 2.3, "centre_eV": -2.32, "lower_mark_eV": -5.2, "upper_mark_eV": -0.3}}, "states_at_the_fermi_level_per_eV_per_atom": 0.55, "mean_states_per_eV_per_atom_in_ranges_from_the_fermi_level": {"−1.5 to 0 eV": 0.4, "−0.3 to 0 eV": 0.52, "0 to 0.3 eV": 0.54, "0 to 1.5 eV": 0.55}, "shares_at_the_fermi_level_percent": {"In 5p": 44, "Ba 5d": 22, "Pd 4d": 15, "In 5s": 4, "the rest": 15}, "states_at_the_fermi_level_per_eV_per_atom_of_its_element": {"Ba 5d": 0.6, "Pd 4d": 0.21, "In 5s": 0.082, "In 5p": 0.81}}, "structure": {"cell": {"a": 4.794, "c": 10.684}, "sites": [["Ba", "2g", 0, 0.5, 0.2621], ["Mg", "1a", 0, 0, 0], ["Pd", "1c", 0.5, 0.5, 0.5], ["Pd", "1d", 0, 0, 0.5], ["Pd", "2g", 0, 0.5, 0.875], ["In", "1b", 0.5, 0.5, 0], ["In", "2g", 0, 0.5, 0.6184]], "relaxed_in": "r²SCAN", "starting_structure": "a calculated one from the Alexandria database"}, "ground_state": {"method": "r²SCAN", "program": "our DFT code", "energy_above_hull_meV_per_atom": 42, "magnetic_order": "none"}, "notes_on_the_results": {"notes": ["Within 1.5 eV of the Fermi level the density of states, per eV and atom and averaged over about 0.1 eV, is highest (0.69) at +0.65 eV. Within 1.5 eV of the Fermi level it is lowest (0.26) at −1.35 eV."]}, "run_times": {"this_property": ["Our DFT code, r²SCAN single point with density of states, 2 runs (10 atoms, 256 k-points, 1,176-point k-mesh for the density of states): 40 to 41 s each on 16 vCPUs (AMD EPYC).", "Of these, the runs added for the analysis of the shells (methods run: r²SCAN) used 11 vCPU-minutes.", "Of these, the runs added for the analysis of the Fermi level (methods run: r²SCAN) used 11 vCPU-minutes.", "A calculation may also rest on runs that weren't added for it."]}}